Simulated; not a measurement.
{"formula": "Ag6InF12", "space_group": "R-3", "property": "Bader charges", "method": {"name": "r²SCAN, with Bader's analysis of the density", "program": "our DFT code", "known_error": "In our tests on over 100 crystals, our DFT code's and VASP's mean charges of an element differed by 0.01 e in the median, and by about 0.3 e at most, in perchlorates, where our DFT code's match a calculation with all the electrons."}, "notes": ["Sites are numbered by element in the order of the structure's list, and are given only where an element's atoms differ by 0.05 e or more.", "A Bader charge is not an oxidation state: in a salt it's usually smaller, and in an alloy it also counts how the atoms share the space.", "Our own script averages the atoms' charges, and gives any maximum of the density on a bond between two like atoms of a non-metal or metalloid to those atoms.", "The remaining notes are on the crystal's structure and ground state.", "r²SCAN can choose the wrong magnetic order, or give one to a crystal that really has none."], "caution": "The crystal's structure or ground state is in some doubt; see the notes after the results.", "structure": {"cell": {"a": 10.173, "c": 9.447}, "sites": [["Ag", "18f", 0.0419, 0.2528, 0.6503], ["In", "3a", 0, 0, 0], ["F", "18f", 0.0141, 0.2287, 0.3984], ["F", "18f", 0.0386, 0.188, 0.8814]], "relaxed_in": "r²SCAN", "starting_structure": "a calculated one from the Alexandria database"}, "values": {"mean_charges_e": {"Ag": 1.06, "In": 2.19, "F": -0.71}, "charges_of_unlike_sites_e": {"F1": -0.68, "F2": -0.75}, "mean_basin_volumes_Å3": {"Ag": 17.4, "In": 11.2, "F": 13.8}}, "ground_state": {"method": "r²SCAN", "program": "our DFT code", "energy_above_hull_meV_per_atom": 9, "magnetic_order": "ferromagnetic"}, "notes_on_the_results": {"notes": ["The remaining notes are on the crystal's structure and ground state.", "Without a U, the gap in r²SCAN of a compound with moments on an open d shell can be several times too narrow."]}, "run_times": {"this_property": ["Our DFT code, r²SCAN single point with Bader charges (19 atoms, 192 k-points, spin-polarised): 27 s on 16 vCPUs (AMD EPYC)."]}}